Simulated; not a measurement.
{"formula": "CaMnOSe", "space_group": "Pnma", "property": "magnetic ordering temperature, exchange couplings and magnons", "method": {"name": "r²SCAN fit to collinear orders' energies, with a classical Monte Carlo", "program": "The DFT code and UppASD 6.0.2", "known_error": "On insulators in our tests, it came within a quarter of the measured ordering temperature for 8 of 17, and was mostly too high."}, "notes": ["The couplings are from the energies of collinear orders, with the relaxed crystal held. 18 runs were made, in cells of up to 32 atoms. The k-meshes have 18 to 30 points.", "The Curie–Weiss temperature is much rougher than an ordering temperature, and can have the wrong sign where couplings compete.", "A coupling's neighbours are the number of such pairs that an atom of its first site has, on average.", "With the same couplings, quantum spins S would have mean-field and Curie–Weiss temperatures (S + 1)/S times as large as these classical ones.", "For Cr, Mn, Fe and Ni, r²SCAN's couplings are about 1.2 to 2.2 times too strong (judging by Alaei et al., arXiv:2504.15764). Classical spins order too low, which partly hides that in the temperature.", "The remaining notes are on the crystal's structure and ground state.", "r²SCAN can choose the wrong magnetic order, or give one to a crystal that really has none."], "caution": "Some of these results are doubtful; see the notes after them.", "values": {"neel_temperature_K": 225, "mean_field_temperature_K": 577, "curie_weiss_temperature_K": -629, "model_keeps_the_order": true, "magnon_bandwidth_meV": 60, "fastest_magnon_speed_km_per_s": 22, "mean_spins_with_what_they_induce_μB": {"Mn": 5.0}, "chief_couplings": [{"pair": "Mn–Mn", "distance_Å": 3.26, "neighbours": 2, "spins": "opposed", "J_meV": -52.6}, {"pair": "Mn–Mn", "distance_Å": 3.88, "neighbours": 2, "spins": "opposed", "J_meV": -23.7}, {"pair": "Mn–Mn", "distance_Å": 5.07, "neighbours": 4, "spins": "parallel", "J_meV": -0.8}, {"pair": "Mn–Mn", "distance_Å": 5.95, "neighbours": 2, "spins": "parallel", "J_meV": -0.5}, {"pair": "Mn–Mn", "distance_Å": 5.98, "neighbours": 2, "spins": "half opposed", "J_meV": -0.48}, {"pair": "Mn–Mn", "distance_Å": 7.1, "neighbours": 4, "spins": "opposed", "J_meV": -0.16}, {"pair": "Mn–Mn", "distance_Å": 7.17, "neighbours": 4, "spins": "half opposed", "J_meV": -0.42}, {"pair": "Mn–Mn", "distance_Å": 7.22, "neighbours": 2, "spins": "half opposed", "J_meV": -1.3}]}, "structure": {"cell": {"a": 5.948, "b": 3.881, "c": 13.531}, "sites": [["Ca", "4c", 0.2455, 0.25, 0.0872], ["Mn", "4c", 0.1339, 0.25, 0.7996], ["O", "4c", 0.3047, 0.25, 0.6763], ["Se", "4c", 0.2407, 0.25, 0.4121]], "relaxed_in": "r²SCAN", "starting_structure": "a calculated one from the Open Quantum Materials Database"}, "ground_state": {"method": "r²SCAN", "program": "dft", "energy_above_hull_meV_per_atom": 0, "magnetic_order": "antiferromagnetic"}, "notes_on_the_results": {"notes": ["They are fitted to E = −Σ J e·e over pairs of unit vectors, so a positive J favours parallel spins. There are 8 couplings, out to 7.2 Å, which take in those of longer bonds. The fit misses the energies by 0.15 meV per spin, where those energies span 160 meV per spin.", "All of one atom's couplings add up to: Mn +149 meV. In such a sum each counts as positive where it favours this order. In the model, parallel spins lie 156 meV per spin above this order, with the structure held.", "In the model this order is stable against every small turn, so no spiral, canting or other order lies lower.", "In one direction its order has next to no stiffness, since its layers or chains are hardly coupled or since couplings cancel, and a lone layer or chain of such spins never quite orders. So the Monte Carlo's figure is only an estimate: the temperature at which the order spreads across the finite sample that was simulated, or across one of its layers. Whether and where the real crystal orders would depend on its anisotropy and on quantum fluctuations, which are left out.", "The magnons are from linear spin-wave theory without anisotropy. The long waves' speed in the slowest direction couldn't be settled.", "The remaining notes are on the crystal's structure and ground state.", "Without a U, the gap in r²SCAN of a compound with moments on an open d shell can be several times too narrow."]}, "run_times": {"this_property": ["r²SCAN single point, 11 runs (32 atoms, spin-polarised): from 11 s to 28 s (both of those: 18 k-points) on 16 vCPUs (Intel Xeon), summing to 3.2 min.", "r²SCAN single point, 7 runs (spin-polarised): from 19 s (16 atoms, 30 k-points) to 45 s (32 atoms, 18 k-points) on 4 vCPUs (Intel Xeon), summing to 4.0 min.", "UppASD, classical Heisenberg Monte Carlo temperature scan with the model's ground state and spin waves (8 spins and 88 couplings per cell, supercells of some thousands of spins): 34 s on 16 vCPUs (AMD EPYC).", "Together these used 77 vCPU-minutes."]}}